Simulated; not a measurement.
{"formula": "Th6Mg23", "space_group": "Fm-3m", "property": "optical response and colour of a metal", "method": {"name": "r²SCAN", "program": "dft", "known_error": "In our tests on 21 metals, its reflectance near 633 nm missed the measured one by 4 percentage points in the median, but by 19 to 28 in copper, TiN and AuAl₂, and in an earlier test by 38 in VN."}, "notes": ["The spectrum is that of independent particles, without local fields or spin–orbit coupling. The free electrons' damping isn't calculated, but taken as 0.1 eV. The transitions between bands are smeared by 0.1 eV, and their lifetimes, which would smooth peaks and dips, are left out.", "A reflectance is a flat surface's at normal incidence, and the colour is that of its mirror reflection in daylight. They and ε are means over polarisations. The film is free-standing and has that mean ε, and the sunlight is AM1.5G. The sphere is far smaller than the wavelength, and a value for a range is a mean over photon energy.", "The lowest plasmon is taken as the first energy at which ε₁ rises through zero with an ε₂ under 2, or under 5 if that zero is sharp. The strongest peak of energy loss can lie far higher. Over 8 eV ε₁ often grazes zero, so the plasmon can be many eV wide, and another zero could have counted. Its energy hasn't been tested against measurement."], "structure": {"cell": {"a": 14.291}, "sites": [["Th", "24e", 0.3142, 0, 0], ["Mg", "4a", 0, 0, 0], ["Mg", "24d", 0, 0.25, 0.25], ["Mg", "32f", 0.1199, 0.1199, 0.1199], ["Mg", "32f", 0.3292, 0.3292, 0.3292]], "relaxed_in": "r²SCAN", "starting_structure": "a calculated one from the Materials Project"}, "values": {"unscreened_plasma_energy_of_free_electrons_eV": 2.1, "lowest_plasmon_eV": 11.72, "interband_onset_eV": null, "reflectance_percent": {"450 nm": 69, "550 nm": 77, "633 nm": 77, "650 nm": 78}, "permittivity_at_633_nm": {"ε1": -23, "ε2": 22}, "interband_ε2": {"0.5 eV": 79, "0.75 eV": 83, "1 eV": 62, "1.25 eV": 53, "1.5 eV": 49, "2 eV": 20, "3 eV": 8.0, "5 eV": 3.1}, "plasmonic_quality_−ε1/ε2_at_633_nm": 1.1, "colour_CIELAB": {"L*": 90, "a*": -1, "b*": 6, "C*": 6}, "sunlight_absorbed_by_an_opaque_piece_percent": 27, "daylight_through_a_10_nm_film_percent": 22, "absorption_of_a_small_sphere_in_water_um2_per_um3": {"400 to 700 nm": 16, "700 to 1350 nm": 2.6}, "mean_interband_ε2_from_800_to_2500_nm": 65}, "ground_state": {"method": "r²SCAN", "program": "dft", "energy_above_hull_meV_per_atom": 0, "magnetic_order": "none"}, "notes_on_the_results": {"notes": ["The mean ε₁ first rises through zero at 0.47 eV, but with an ε₂ of 84 that is too damped to count as a plasmon. The lowest zero that is sharp, or has little loss, is the plasmon at 11.72 eV.", "The mean ε₂ of the transitions between bands is already over 1 at 0.3 eV, the lowest energy that is looked at, so no onset is given. A clear window, in which it stays under 1 just above the plasmon, is looked for only where the plasmon lies under 5 eV.", "The absorption of a small sphere of it in water has no strong, clear peak between 0.5 and 5 eV, but rises to 158 μm² per μm³ by 5 eV. The sphere's plasmon needs ε₁ near −3.5 and a small ε₂."]}, "run_times": {"this_property": ["r²SCAN single point with independent-particle optics (29 atoms, 5×5×5 k-mesh, 427 bands, k·p interpolation between the k-points): 71 s on 16 vCPUs (AMD EPYC)."]}}